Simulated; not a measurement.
{"formula": "MgPtCuGa", "space_group": "F-43m", "property": "plasma frequency and Fermi velocity", "method": {"name": "r²SCAN", "program": "The DFT code and BoltzTraP2 26.3.1", "known_error": "In our tests on 28 metals, its plasma frequencies missed the measured ones by 13% in the median and were mostly too high, most of all in the magnets Fe and FeSn, at 1.7 and 2.6 times the measured."}, "notes": ["BoltzTraP2 interpolated the bands from 120 irreducible k-points. The sums over the Fermi surface are at 300 K, without spin–orbit coupling. The plasma frequency is Drude's, unscreened. All electrons are taken to have one mean free path λ, which isn't calculated. Correlations that make electrons heavier are left out."], "structure": {"cell": {"a": 6.14}, "sites": [["Mg", "4a", 0, 0, 0], ["Pt", "4c", 0.25, 0.25, 0.25], ["Cu", "4d", 0.75, 0.75, 0.75], ["Ga", "4b", 0.5, 0.5, 0.5]], "relaxed_in": "r²SCAN", "starting_structure": "a calculated one from the Open Quantum Materials Database"}, "values": {"plasma_frequency_eV": 8.09, "rms_fermi_velocity_1e5_m_per_s": 11.3, "resistivity_times_mean_free_path_1e-16_ohm_m2": 8.53}, "ground_state": {"method": "r²SCAN", "program": "dft", "energy_above_hull_meV_per_atom": 90, "magnetic_order": "none"}, "notes_on_the_results": {"notes": ["On their own k-mesh, these sums have 0.29 states per eV and atom at the Fermi level."]}, "run_times": {"this_property": ["r²SCAN single point with band energies, 3 runs (4 atoms, 9×9×9 k-mesh): from 8 s (bands at 56 k-points) to 17 s (bands at 320 k-points) on 4 vCPUs (Intel Xeon), summing to 35 s.", "BoltzTraP2, band interpolation and Boltzmann transport, 2 runs (4 atoms, 3 bands): 7 s (56 irreducible k-points) and 7 s (120 irreducible k-points) on 4 vCPUs (AMD EPYC).", "Together these used 3.3 vCPU-minutes."]}}